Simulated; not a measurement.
{"formula": "Ba2AgInO4", "space_group": "P4/mmm", "property": "effective masses", "method": {"name": "r²SCAN without spin–orbit coupling or phonons, as the bare bands' conductivity masses, averaged over each edge's carriers at 300 K", "program": "The DFT code and BoltzTraP2 26.3.1", "known_error": "In our tests against HSE06 with spin–orbit coupling, r²SCAN's mean masses were 8% off for the electrons of 12 semiconductors and 13% off for the holes of nine, which were mostly too light."}, "notes": ["A carrier's mass is the harmonic mean over directions.", "The distance to the next band is the least at one k-point, among the states within 0.1 eV of the edge.", "Values are capped at 50 mₑ. A heavier mass is only rough, and the interpolation's noise can make it far too light.", "The remaining notes are on the crystal's structure and ground state.", "r²SCAN puts Cu's and Ag's filled d levels too high, so such a compound's gap is typically 0.8 to 1.5 eV too narrow, and can close."], "caution": "Some of these results are doubtful; see the notes after them.", "structure": {"cell": {"a": 4.161, "c": 8.592}, "sites": [["Ag", "1a", 0, 0, 0], ["Ba", "2h", 0.5, 0.5, 0.2795], ["In", "1b", 0, 0, 0.5], ["O", "2e", 0, 0.5, 0.5], ["O", "2g", 0, 0, 0.2347]], "relaxed_in": "r²SCAN", "starting_structure": "a calculated one, made by putting other elements into a structure from the Materials Project or the Crystallography Open Database and relaxing it with the learned potential PET-OMat"}, "values": {"electron_mass_mₑ": 0.34, "electron_masses_by_direction_mₑ": {"in the ab plane": 0.42, "along c": 0.24}, "electron_density_of_states_mass_mₑ": 0.34, "effective_density_of_conduction_states_at_300_K_per_cm3": 5e+18, "conduction_bottom_at": "Γ", "distance_to_the_next_conduction_band_eV": 2.34, "hole_mass_mₑ": 0.71, "hole_masses_by_direction_mₑ": {"in the ab plane": 0.48, "along c": "over 50"}, "hole_density_of_states_mass_mₑ": 1.7, "effective_density_of_valence_states_at_300_K_per_cm3": 5.8e+19, "valence_top_at": "A", "distance_to_the_next_valence_band_eV": 0.33}, "ground_state": {"method": "r²SCAN", "program": "dft", "energy_above_hull_meV_per_atom": 14, "magnetic_order": "none"}, "notes_on_the_results": {"notes": ["Holes, whose edge lies at A: 0.48 mₑ in the ab plane and 910 along c, with a harmonic mean of 0.71. Their density-of-states mass, with all bands and valleys, is 1.75 mₑ. At the edge's own wavevector, the next band lies 0.53 eV lower. Among the states within 0.1 eV of the edge, that vertical distance falls to about 0.33 eV.", "HSE06 puts the valence top at M, so the holes' masses may differ from these."]}, "run_times": {"this_property": ["r²SCAN single point with band energies, 5 runs (8 atoms, 64 k-points): from 9 s (bands at 50 k-points) to 19 s (bands at 102 k-points) on 4 vCPUs (AMD EPYC), summing to 64 s.", "r²SCAN single point with band energies, 2 runs (8 atoms, 64 k-points, bands at 320 k-points): 9 to 10 s each on 16 vCPUs (AMD EPYC).", "BoltzTraP2, band interpolation and Boltzmann transport (8 atoms, 4 bands, 378 irreducible k-points): 13 s on 4 vCPUs (AMD EPYC).", "Together these used 10 vCPU-minutes."]}}